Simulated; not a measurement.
{"formula": "InBi", "space_group": "P4/nmm", "property": "one free layer's structure and bands, and the energy to peel it off the crystal", "method": {"name": "r²SCAN+rVV10", "program": "dft", "known_error": "In our tests its exfoliation energies lay within the wide scatter of measurements for three crystals and 35% under the one measurement for a fourth, and of gapless layers only graphene has been compared, whose work function it put 0.3 eV too low."}, "notes": ["Energies are for each Å² that the layer has in the crystal.", "The layer's values leave out spin–orbit coupling.", "The layer was relaxed with about 14 Å of vacuum between its images, keeping its symmetry, and wasn't tested for distortions or unstable vibrations. Its cell is converged to about 0.3% by its stress, with any steps made between relaxations in fixed cells.", "The space group and the ground state are the bulk crystal's, as are the sizes of the errors in the later notes, though their warnings about the method hold for the layer too.", "The remaining notes are on the crystal's structure and ground state.", "A real form can lie above another if it is made at high pressure or temperature. DFT can also misrank two forms, as r²SCAN puts rutile above anatase, and hcp Co above bcc."], "caution": "Some of these results are doubtful; see the notes after them.", "structure": {"free_layer": {"layer_group_in_its_standard_setting": "p4/nmm", "cell": {"a": 4.606, "b": 4.606, "gamma": 90.0}, "columns": ["element", "x", "y", "height_Å"], "atoms": [["In", 0.0, 0.5, 0.0], ["In", 0.5, 0.0, 0.0], ["Bi", 0.5, 0.5, -1.952], ["Bi", 0.0, 0.0, 1.952]], "relaxed_in": "r²SCAN+rVV10"}, "bulk_crystal": {"origin_choice": 2, "cell": {"a": 4.863, "c": 5.157}, "sites": [["In", "2a", 0.75, 0.25, 0], ["Bi", "2c", 0.25, 0.25, 0.3667]], "relaxed_in": "r²SCAN+rVV10", "starting_structure": "a measured one from the Crystallography Open Database"}}, "values": {"exfoliation_energy_meV_per_Å2": 33.1, "exfoliation_energy_meV_per_atom": 196, "exfoliation_energy_without_relaxing_the_layer_meV_per_Å2": 40.5, "layer_band_gap_eV": 0.0, "layer_states_at_fermi_level_per_eV_per_atom": 0.36, "layer_work_function_eV": 4.22, "layer_magnetic_order": "none", "layer_thickness_between_outermost_nuclei_Å": 3.9, "layer_strain_when_freed_percent": -5.3, "layer_spacing_in_the_crystal_Å": 5.16, "shortest_contact_between_layers_Å": 3.7}, "ground_state": {"method": "r²SCAN+rVV10", "program": "dft", "energy_above_hull_meV_per_atom": 12, "magnetic_order": "none"}, "notes_on_the_results": {"notes": ["The shortest contact between the crystal's layers is Bi–Bi, which may be partly a chemical bond, unlike those in the van der Waals crystals of our tests.", "The remaining notes are on the crystal's structure and ground state.", "The crystal lies 12 meV per atom above another structure of this formula, one from the Materials Project in space group F-43m.", "Spin–orbit coupling takes the ground state's density of states at the Fermi level from 0.23 to 0.16 per eV per atom."]}, "run_times": {"this_property": ["r²SCAN+rVV10 single point, 3 runs (4 atoms): from 7 s (144 k-points, cell with vacuum) to 12 s (1,872 k-points) on 4 vCPUs, summing to 29 s.", "r²SCAN+rVV10 single point (4 atoms, 1,872 k-points): 9 s on 16 vCPUs (AMD EPYC).", "r²SCAN+rVV10 relaxation in a fixed cell, 5 runs (4 atoms, 144 k-points, cell with vacuum): from 24 s (3 steps) to 81 s (4 steps) on 4 vCPUs, summing to 4.6 min.", "r²SCAN+rVV10 single point with band energies (4 atoms, 144 k-points, bands at 85 k-points, cell with vacuum): 18 s on 4 vCPUs (AMD EPYC).", "Together these used 24 vCPU-minutes."]}}